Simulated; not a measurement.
{"formula": "Sc2ZrOs3Si3", "space_group": "Amm2", "property": "electric field gradients and quadrupole couplings", "method": {"name": "r²SCAN", "program": "dft", "known_error": "These runs use the DFT code's usual PAW data, as the ground state did."}, "notes": ["The gradients are for atoms at rest. Vzz is the tensor's principal value of largest size. A coupling is the size of eQVzz/h, for the isotope's tabulated quadrupole moment Q (Stone, IAEA, INDC(NDS)-0833, 2021). A site's number counts its element's sites in the structure's order.", "Spin–orbit coupling is left out, which can move the gradients at and beside Os. In our tests it moved some heavy elements' by next to nothing, and Bi's in Bi₂Se₃ by over half.", "The gradients are those of the magnetic state, whose order, uneven filling of the orbitals or slight distortion can give a site a gradient or an asymmetry that the structure's symmetry forbids. Where it makes a site's atoms differ, the largest is given. An NQR line leaves out the hyperfine field of that order, which would split it."], "caution": "Some of these results are doubtful; see the notes after them.", "structure": {"cell": {"a": 3.469, "b": 11.791, "c": 6.835}, "sites": [["Sc", "4d", 0, 0.2025, 0], ["Zr", "2a", 0, 0, 0.3871], ["Os", "2b", 0.5, 0, 0.0462], ["Os", "4e", 0.5, 0.1246, 0.6696], ["Si", "2a", 0, 0, 0.7967], ["Si", "4e", 0.5, 0.1694, 0.2954]], "relaxed_in": "r²SCAN", "starting_structure": "a calculated one from the Open Quantum Materials Database"}, "values": {"sites": {"Sc": {"Vzz_1e21_V_per_m2": -1.36, "asymmetry": 0.95, "isotope": "45Sc", "quadrupole_coupling_size_MHz": 7.25, "highest_NQR_line_MHz": 1.41}, "Zr": {"Vzz_1e21_V_per_m2": -2.54, "asymmetry": 0.81, "isotope": "91Zr", "quadrupole_coupling_size_MHz": 10.8, "highest_NQR_line_MHz": 2.95}, "Os1": {"Vzz_1e21_V_per_m2": 25.5, "asymmetry": 0.12, "Vzz_axis": "along a", "isotope": "189Os", "quadrupole_coupling_size_MHz": 530, "highest_NQR_line_MHz": 266}, "Os2": {"Vzz_1e21_V_per_m2": 29.2, "asymmetry": 0.17, "Vzz_axis": "along a", "isotope": "189Os", "quadrupole_coupling_size_MHz": 608, "highest_NQR_line_MHz": 305}, "Si1": {"Vzz_1e21_V_per_m2": -0.74, "asymmetry": 0.09}, "Si2": {"Vzz_1e21_V_per_m2": -0.86, "asymmetry": 0.44}}}, "ground_state": {"method": "r²SCAN", "program": "dft", "energy_above_hull_meV_per_atom": 6, "magnetic_order": "ferrimagnetic", "kind_of_order_is_decided_in_this_method": false}, "notes_on_the_results": {"notes": ["By Löwdin's projections in the DFT code, Os1's d orbitals hold 7.17 electrons, and dxy + dx²−y² − (dxz + dyz)/2 − dz² is −0.04, with z along the axis of Vzz; Os2's d orbitals hold 7.17 electrons, and dxy + dx²−y² − (dxz + dyz)/2 − dz² is −0.01, with z along the axis of Vzz. These counts move charge from anions to cations, so they compare only between sites with like neighbours, and to about 0.03 electron. A positive imbalance makes Vzz more positive, but uneven p orbitals, which aren't counted, often outweigh it.", "At Sc, Zr, Si1 and Si2, a coarser mesh of k-points may change the gradient by up to a quarter, or by 0.04 × 10²¹ V/m² where it is small.", "We haven't compared a gradient at Os1 and Os2 with measurement, so the known error doesn't cover it.", "Where the asymmetry is near 1, Vzz's sign and axis say little.", "The remaining notes are on the crystal's structure and ground state.", "The magnetic order is undecided, since the lowest states are too close to rank with confidence. DFT often gives a metal weak moments that the real one lacks, so this one's may not be real."]}, "run_times": {"this_property": ["r²SCAN single point with electric field gradients (9 atoms, 2,880 k-points, spin-polarised): 3.4 min on 16 vCPUs (Intel Xeon).", "r²SCAN single point with electric field gradients on a coarser k-mesh as a check (9 atoms, 1,296 k-points, spin-polarised): 4.4 min on 4 vCPUs (Intel Xeon).", "r²SCAN single point (9 atoms, 600 k-points, spin-polarised): 26 s on 16 vCPUs (AMD EPYC).", "Together these used 79 vCPU-minutes."]}}